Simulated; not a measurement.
{"formula": "SrAg6Al4", "space_group": "P-6m2", "property": "electric field gradients and quadrupole couplings", "method": {"name": "r²SCAN", "program": "dft", "known_error": "In our tests on 74 crystals, 83 quadrupole couplings of various elements lay typically 10% from the measured ones, and within 25% four times in five, though small ones can be far off."}, "notes": ["The gradients are for atoms at rest. Vzz is the tensor's principal value of largest size. A coupling is the size of eQVzz/h, for the isotope's tabulated quadrupole moment Q (Stone, IAEA, INDC(NDS)-0833, 2021). A site's number counts its element's sites in the structure's order."], "caution": "Some of these results are doubtful; see the notes after them.", "values": {"sites": {"Sr": {"Vzz_1e21_V_per_m2": -2.1, "asymmetry": 0.0, "isotope": "87Sr", "quadrupole_coupling_size_MHz": 15.5, "highest_NQR_line_MHz": 2.58}, "Ag1": {"Vzz_1e21_V_per_m2": 1.03, "asymmetry": 0.83}, "Ag2": {"Vzz_1e21_V_per_m2": -4.5, "asymmetry": 0.21}, "Al1": {"Vzz_1e21_V_per_m2": -0.6, "asymmetry": 0.0, "Vzz_axis": "along c", "isotope": "27Al", "quadrupole_coupling_size_MHz": 2.12, "highest_NQR_line_MHz": 0.635}, "Al2": {"Vzz_1e21_V_per_m2": -0.19, "asymmetry": 0.77, "Vzz_axis": "at right angles to c", "isotope": "27Al", "quadrupole_coupling_size_MHz": 0.687, "highest_NQR_line_MHz": 0.189}}}, "structure": {"cell": {"a": 7.437, "c": 4.377}, "sites": [["Sr", "1a", 0, 0, 0], ["Ag", "3j", 0.5351, 0.4649, 0], ["Ag", "3k", 0.2039, 0.7961, 0.5], ["Al", "1c", "1/3", "2/3", 0], ["Al", "3k", 0.7952, 0.2048, 0.5]], "relaxed_in": "r²SCAN", "starting_structure": "a calculated one from the Alexandria database"}, "ground_state": {"method": "r²SCAN", "program": "dft", "energy_above_hull_meV_per_atom": 60, "magnetic_order": "none"}, "notes_on_the_results": {"notes": ["At Al1, a coarser mesh of k-points changes the gradient by 5%.", "At Al2, a coarser mesh of k-points changes the gradient by 24%.", "By Löwdin's projections, Al1's p orbital along the axis of Vzz holds 0.95 electrons, and the two across it 0.86 each on average; Al2's p orbital along the axis of Vzz holds 0.84 electrons, and the two across it 0.84 each on average. These counts move charge from anions to cations, so they compare only between sites with like neighbours, and to about 0.03 electron. In our tests an imbalance of under 0.2 electron followed the gradient poorly.", "At Sr, Ag1 and Ag2, a coarser mesh of k-points may change the gradient by up to a quarter, or by 0.04 × 10²¹ V/m² where it is small.", "Where the asymmetry is near 1, Vzz's sign and axis say little."]}, "run_times": {"this_property": ["r²SCAN single point with electric field gradients (11 atoms, 1,215 k-points): 13 s on 16 vCPUs (AMD EPYC).", "r²SCAN single point with electric field gradients (11 atoms, 539 k-points): 22 s on 4 vCPUs (AMD EPYC).", "r²SCAN single point (11 atoms, 539 k-points): 31 s on 4 vCPUs (AMD EPYC).", "Together these used 7.0 vCPU-minutes."]}}